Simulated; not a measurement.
{"material": "amorphous Mg₂Y₂O₅ on Ge", "family": "amorphous insulators on silicon, germanium and other cubic channels", "design": {"channel": "Ge", "host": "Y", "guest": "Mg", "share": 0.5, "nitrogen": 0}, "what": "one periodic stack of amorphous Mg₂Y₂O₅ and Ge(001), with two interfaces", "formula": "Mg30Y30Ge88O91", "method": "A stack is periodic, with two abrupt interfaces on Ge(001), and has no native oxide, interlayer, hydrogen or fixed charge. The insulator has just enough extra anions to take the electrons of the faces' cut bonds. The insulator was melted and quenched between the faces by the learned potential PET-MAD, with every mass set to 25 u, under restraints that keep the channel whole, its back bonds free of anions, the anions apart and the film unpolarised. Then r²SCAN relaxed it for up to about eight steps at one k-point, with the channel's inner planes held, and lined up the two sides by the potentials at their atoms. The insulator's edges are medians over 6 cells of the glass alone, which PET-MAD quenched and r²SCAN relaxed. They are from PBE0 with 1/ε∞ of exact exchange, in one snapshot of PET-MAD's zero-point and 300 K vibrations. The channel's edges are HSE06's at r²SCAN's lattice, with the valence edge raised as spin–orbit coupling raises r²SCAN's. The code is our DFT code, but for the channel's lattice and spin–orbit shift and the glass's ε∞, which are VASP's.", "check_against_measurements": {"summary": "This method failed its check, against internal photoemission from one group on 12 channels and photoemission from seven groups on silicon. Between channels, a change in the insulator's conduction edge over the channel's valence edge was 0.68 eV off (root mean square), where 0.5 was allowed and predicting no change gives 0.70. A change of insulator was 0.69 eV off for electrons, against 0.64, and 0.87 for holes, against 0.92. Without silica, both were about twice as far off as predicting no change. Against internal photoemission, the conduction edges of insulators other than silica lay 0.5 eV too low on silicon, on average, and 0.5 eV too high on germanium. Barriers for holes were 0.7 eV too high on average, and Al₂O₃'s and HfO₂'s on silicon 0.9 to 2.3 eV too high. Nine of the alloy channels weren't compared, SiGe among them. The channel's gap, which the barrier for electrons subtracts, is unchecked, as are the density, the permittivity and the bonds.", "properties": {}}, "caveats": ["The potential feels no long-range field, and it sets where the ions near the interface end up, and so the interface's dipole. Melting eight pairs again in r²SCAN moved their mean barriers by up to 0.7 eV, and the standard errors leave that out.", "A stack has a gap if r²SCAN gives it over 0.3 eV at its one k-point. The others are averaged in, and the mean is unsound if they are the majority.", "By our own rule, a cell is partly crystallised if its cations' strongest Bragg peak is over half a perfect crystal's. Glassy ones have 0.15 to 0.4 of it, and some lie between.", "The hybrid's gaps of these glasses can miss those of real films by about 2 eV either way. Silica's is 9.9 eV against a measured 8.9 (Afanas'ev and Stesmans, 2000)."], "this_stack": {"electron_barrier_ev": 2.202, "hole_barrier_ev": 2.852, "r2scan_gap_at_one_k_point_ev": 1.06}, "mean_of_all_stacks": {"electron_barrier_ev": 2.555, "hole_barrier_ev": 2.498, "percent_with_a_gap": 90.0}, "partly_crystallised": false, "strongest_bragg_peak_of_the_cations": 0.214, "mean_atom_of_the_channel_faces": {"bonds_to_insulator_anions": 2.062, "bonds_to_insulator_cations": 0.062, "bonds_along_the_face": 0.0, "share_with_under_four_bonds": 0.062}, "largest_force_left_ev_angstrom": 0.423, "quench_ps": 14.1, "structure_from_learned_potential": {"lattice_angstrom": [[11.361, 0.0, 0.0], [0.0, 11.361, 0.0], [0.0, 0.0, 32.749]], "sites_fractional": [["Ge", 0.0175, 0.0169, 0.4279], ["Ge", 0.231, 0.2256, 0.4337], ["Ge", 0.0101, 0.5349, 0.4314], ["Ge", 0.2167, 0.7545, 0.4545], ["Ge", 0.4774, 0.9916, 0.4407], ["Ge", 0.7041, 0.1746, 0.4282], ["Ge", 0.5161, 0.5109, 0.4259], ["Ge", 0.7247, 0.7261, 0.4362], ["Ge", 0.1303, 0.3842, 0.3925], ["Ge", 0.3751, 0.1208, 0.3896], ["Ge", 0.135, 0.8663, 0.3916], ["Ge", 0.3648, 0.6402, 0.3929], ["Ge", 0.642, 0.3652, 0.3915], ["Ge", 0.8802, 0.1344, 0.3874], ["Ge", 0.6238, 0.8827, 0.3951], ["Ge", 0.8618, 0.6249, 0.3878], ["Ge", 0.0062, 0.2602, 0.3469], ["Ge", 0.2502, 0.9972, 0.3469], ["Ge", 0.9989, 0.7504, 0.3481], ["Ge", 0.2568, 0.5046, 0.3476], ["Ge", 0.5019, 0.2527, 0.3482], ["Ge", 0.7536, 0.9997, 0.3477], ["Ge", 0.5007, 0.7539, 0.3488], ["Ge", 0.7481, 0.4947, 0.3453], ["Ge", 0.125, 0.125, 0.3035], ["Ge", 0.375, 0.375, 0.3035], ["Ge", 0.125, 0.625, 0.3035], ["Ge", 0.375, 0.875, 0.3035], ["Ge", 0.625, 0.125, 0.3035], ["Ge", 0.875, 0.375, 0.3035], ["Ge", 0.625, 0.625, 0.3035], ["Ge", 0.875, 0.875, 0.3035], ["Ge", 0.0, 0.0, 0.2602], ["Ge", 0.25, 0.25, 0.2602], ["Ge", 0.0, 0.5, 0.2602], ["Ge", 0.25, 0.75, 0.2602], ["Ge", 0.5, 0.0, 0.2602], ["Ge", 0.75, 0.25, 0.2602], ["Ge", 0.5, 0.5, 0.2602], ["Ge", 0.75, 0.75, 0.2602], ["Ge", 0.125, 0.375, 0.2168], ["Ge", 0.375, 0.125, 0.2168], ["Ge", 0.125, 0.875, 0.2168], ["Ge", 0.375, 0.625, 0.2168], ["Ge", 0.625, 0.375, 0.2168], ["Ge", 0.875, 0.125, 0.2168], ["Ge", 0.625, 0.875, 0.2168], ["Ge", 0.875, 0.625, 0.2168], ["Ge", 0.0, 0.25, 0.1735], ["Ge", 0.25, 0.0, 0.1735], ["Ge", 0.0, 0.75, 0.1735], ["Ge", 0.25, 0.5, 0.1735], ["Ge", 0.5, 0.25, 0.1735], ["Ge", 0.75, 0.0, 0.1735], ["Ge", 0.5, 0.75, 0.1735], ["Ge", 0.75, 0.5, 0.1735], ["Ge", 0.125, 0.125, 0.1301], ["Ge", 0.375, 0.375, 0.1301], ["Ge", 0.125, 0.625, 0.1301], ["Ge", 0.375, 0.875, 0.1301], ["Ge", 0.625, 0.125, 0.1301], ["Ge", 0.875, 0.375, 0.1301], ["Ge", 0.625, 0.625, 0.1301], ["Ge", 0.875, 0.875, 0.1301], ["Ge", 0.9998, 0.0041, 0.0853], ["Ge", 0.2481, 0.25, 0.0842], ["Ge", 0.0045, 0.4988, 0.084], ["Ge", 0.2474, 0.7559, 0.0839], ["Ge", 0.4949, 0.0034, 0.0838], ["Ge", 0.7542, 0.2497, 0.0845], ["Ge", 0.5023, 0.5025, 0.0864], ["Ge", 0.7537, 0.7493, 0.0879], ["Ge", 0.1197, 0.3668, 0.0378], ["Ge", 0.3661, 0.1245, 0.0362], ["Ge", 0.1308, 0.8936, 0.0387], ["Ge", 0.3782, 0.6291, 0.0431], ["Ge", 0.6395, 0.3895, 0.0426], ["Ge", 0.8882, 0.1354, 0.0395], ["Ge", 0.6313, 0.8752, 0.0458], ["Ge", 0.8921, 0.6442, 0.0426], ["Ge", 0.0007, 0.2463, 0.9807], ["Ge", 0.2141, 0.0305, 0.9846], ["Ge", 0.9957, 0.7867, 0.9933], ["Ge", 0.2734, 0.4855, 0.0001], ["Ge", 0.4951, 0.2743, 0.0037], ["Ge", 0.772, 0.9825, 0.0034], ["Ge", 0.5195, 0.7429, 0.0009], ["Ge", 0.7473, 0.5475, 1.0], ["Y", 0.2797, 0.0367, 0.5111], ["O", 0.4795, 0.5935, 0.902], ["Y", 0.3769, 0.695, 0.6846], ["Mg", 0.8673, 0.7237, 0.8093], ["Mg", 0.1347, 0.4919, 0.6795], ["Y", 0.484, 0.4023, 0.9179], ["Y", 0.1974, 0.1179, 0.7933], ["O", 0.4658, 0.4206, 0.4657], ["O", 0.8017, 0.9169, 0.6984], ["O", 0.2839, 0.0541, 0.6647], ["Mg", 0.4002, 0.3158, 0.8401], ["Y", 0.1314, 0.7121, 0.749], ["Mg", 0.5283, 0.1936, 0.6791], ["O", 0.6639, 0.869, 0.6261], ["Y", 0.885, 0.0725, 0.8281], ["O", 0.2997, 0.6404, 0.4773], ["Mg", 0.6024, 0.9049, 0.9265], ["O", 0.4587, 0.5537, 0.7246], ["O", 0.6887, 0.0189, 0.9597], ["O", 0.3191, 0.406, 0.8807], ["O", 0.6487, 0.0159, 0.8793], ["O", 0.5659, 0.7991, 0.5498], ["O", 0.0419, 0.7725, 0.9418], ["O", 0.4103, 0.2783, 0.7124], ["Y", 0.3474, 0.416, 0.7541], ["O", 0.9795, 0.9483, 0.638], ["O", 0.6235, 0.2167, 0.7873], ["O", 0.8245, 0.2375, 0.864], ["O", 0.9308, 0.1895, 0.5434], ["O", 0.1711, 0.3825, 0.7247], ["O", 0.2436, 0.7061, 0.8803], ["O", 0.8661, 0.8743, 0.9771], ["O", 0.433, 0.8399, 0.6469], ["O", 0.0677, 0.6736, 0.4517], ["O", 0.2419, 0.4237, 0.6378], ["O", 0.3051, 0.8043, 0.7358], ["Mg", 0.874, 0.5753, 0.6232], ["O", 0.8813, 0.1904, 0.6423], ["Mg", 0.4634, 0.1891, 0.5891], ["O", 0.9375, 0.9693, 0.4707], ["O", 0.9122, 0.4672, 0.5642], ["O", 0.9913, 0.4636, 0.6488], ["Y", 0.2997, 0.9432, 0.6132], ["O", 0.748, 0.4339, 0.6296], ["O", 0.3923, 0.3852, 0.9815], ["O", 0.5414, 0.9751, 0.8027], ["O", 0.8005, 0.7542, 0.4812], ["Mg", 0.8699, 0.352, 0.6704], ["Y", 0.0824, 0.3853, 0.5966], ["O", 0.6261, 0.1744, 0.56], ["Mg", 0.8276, 0.8697, 0.6381], ["O", 0.9753, 0.7255, 0.8553], ["O", 0.4737, 0.7273, 0.8115], ["O", 0.1335, 0.2133, 0.6184], ["Y", 0.6356, 0.8174, 0.8359], ["Y", 0.5973, 0.4599, 0.68], ["Mg", 0.6528, 0.6129, 0.9176], ["O", 0.9642, 0.4743, 0.4778], ["Mg", 0.2382, 0.9621, 0.7124], ["O", 0.2484, 0.5502, 0.9517], ["Y", 0.6086, 0.9767, 0.5727], ["O", 0.5043, 0.5912, 0.6377], ["Mg", 0.8509, 0.4992, 0.7563], ["Mg", 0.4605, 0.1517, 0.7562], ["O", 0.1552, 0.9964, 0.5599], ["O", 0.1794, 0.6501, 0.6898], ["Mg", 0.956, 0.3395, 0.8346], ["Mg", 0.1119, 0.8254, 0.5581], ["O", 0.1803, 0.7949, 0.6114], ["O", 0.6948, 0.7747, 0.8995], ["O", 0.8942, 0.3497, 0.7286], ["Y", 0.2321, 0.2332, 0.6775], ["Y", 0.8861, 0.8232, 0.9041], ["Mg", 0.5902, 0.7222, 0.6064], ["Mg", 0.1721, 0.4301, 0.9125], ["Y", 0.8627, 0.3414, 0.5125], ["O", 0.0362, 0.4561, 0.8715], ["O", 0.621, 0.7902, 0.7335], ["O", 0.9754, 0.735, 0.5393], ["O", 0.1124, 0.1404, 0.7249], ["Mg", 0.0381, 0.2835, 0.748], ["O", 0.2732, 0.2523, 0.4841], ["O", 0.7464, 0.6559, 0.5859], ["Y", 0.8818, 0.4132, 0.9153], ["Mg", 0.0145, 0.5686, 0.5294], ["Y", 0.3726, 0.5941, 0.8428], ["O", 0.157, 0.481, 0.5454], ["O", 0.6186, 0.6291, 0.9802], ["Y", 0.1567, 0.8848, 0.8874], ["Y", 0.7011, 0.1738, 0.9177], ["O", 0.2303, 0.9572, 0.8301], ["O", 0.471, 0.8039, 0.9536], ["Mg", 0.7321, 0.4948, 0.5718], ["O", 0.7579, 0.196, 0.4799], ["O", 0.0293, 0.2111, 0.8056], ["Y", 0.007, 0.0917, 0.5954], ["O", 0.3344, 0.2471, 0.794], ["Mg", 0.7962, 0.7725, 0.5446], ["O", 0.2499, 0.9613, 0.9387], ["Mg", 0.0661, 0.7917, 0.6568], ["Y", 0.4014, 0.46, 0.6018], ["Y", 0.3755, 0.8839, 0.791], ["O", 0.8566, 0.2503, 0.9535], ["O", 0.4097, 0.3193, 0.551], ["O", 0.7078, 0.6576, 0.8076], ["O", 0.0993, 0.1279, 0.967], ["O", 0.7946, 0.9489, 0.5523], ["Y", 0.6628, 0.3826, 0.8306], ["O", 0.9763, 0.9713, 0.8757], ["Y", 0.5584, 0.272, 0.5078], ["Mg", 0.8466, 0.0638, 0.5122], ["O", 0.5101, 0.3213, 0.6304], ["Mg", 0.9748, 0.8038, 0.4847], ["O", 0.4014, 0.0361, 0.5637], ["O", 0.5553, 0.0571, 0.7147], ["O", 0.9014, 0.7168, 0.6559], ["O", 0.4249, 0.5644, 0.5451], ["Mg", 0.5613, 0.9443, 0.6673], ["O", 0.4871, 0.0938, 0.481], ["O", 0.3887, 0.8829, 0.468], ["O", 0.7982, 0.894, 0.809], ["O", 0.8322, 0.4195, 0.8067], ["O", 0.5385, 0.2554, 0.8689], ["O", 0.8435, 0.0968, 0.7568], ["O", 0.559, 0.2496, 0.9551], ["O", 0.8135, 0.5583, 0.9506], ["O", 0.1635, 0.8474, 0.4946], ["Mg", 0.7548, 0.245, 0.7446], ["O", 0.1392, 0.1006, 0.4493], ["O", 0.0507, 0.3618, 0.9474], ["O", 0.6898, 0.4007, 0.5264], ["O", 0.2097, 0.5983, 0.8003], ["Mg", 0.58, 0.1128, 0.8358], ["O", 0.6777, 0.442, 0.8963], ["O", 0.4754, 0.4518, 0.81], ["Mg", 0.5803, 0.6409, 0.7643], ["Y", 0.705, 0.2359, 0.6192], ["O", 0.5992, 0.6334, 0.4534], ["O", 0.0796, 0.8801, 0.7134], ["Y", 0.7995, 0.726, 0.7133], ["Y", 0.3094, 0.445, 0.5084], ["O", 0.936, 0.66, 0.7575], ["Mg", 0.3486, 0.6834, 0.9295], ["Y", 0.4722, 0.7042, 0.5057], ["O", 0.5627, 0.0913, 0.6307], ["O", 0.6804, 0.2803, 0.6899], ["Y", 0.9553, 0.033, 0.7009], ["Mg", 0.1013, 0.6117, 0.8511], ["O", 0.3271, 0.0386, 0.7551], ["Y", 0.6862, 0.9713, 0.7515], ["O", 0.7166, 0.5506, 0.7218]]}, "structure_after_r2scan": {"lattice_angstrom": [[11.361, 0.0, 0.0], [0.0, 11.361, 0.0], [0.0, 0.0, 32.749]], "sites_fractional": [["Ge", 0.0127, 0.013, 0.43], ["Ge", 0.2299, 0.2123, 0.435], ["Ge", 0.0061, 0.5276, 0.4311], ["Ge", 0.2035, 0.7618, 0.4503], ["Ge", 0.4823, 0.9902, 0.4418], ["Ge", 0.7045, 0.1648, 0.4303], ["Ge", 0.5364, 0.4922, 0.4299], ["Ge", 0.7248, 0.7189, 0.437], ["Ge", 0.1274, 0.3765, 0.3952], ["Ge", 0.3772, 0.1174, 0.3909], ["Ge", 0.1257, 0.8701, 0.3901], ["Ge", 0.3844, 0.6083, 0.3949], ["Ge", 0.6541, 0.3546, 0.3916], ["Ge", 0.8786, 0.1288, 0.3886], ["Ge", 0.6252, 0.8787, 0.3978], ["Ge", 0.8613, 0.6215, 0.388], ["Ge", 0.0031, 0.2554, 0.3475], ["Ge", 0.2507, 0.9982, 0.3467], ["Ge", 0.9959, 0.7473, 0.3471], ["Ge", 0.2498, 0.4976, 0.3488], ["Ge", 0.502, 0.252, 0.3486], ["Ge", 0.7516, 0.9965, 0.348], ["Ge", 0.4992, 0.7539, 0.3511], ["Ge", 0.7474, 0.4932, 0.3447], ["Ge", 0.125, 0.125, 0.3035], ["Ge", 0.375, 0.375, 0.3035], ["Ge", 0.125, 0.625, 0.3035], ["Ge", 0.375, 0.875, 0.3035], ["Ge", 0.625, 0.125, 0.3035], ["Ge", 0.875, 0.375, 0.3035], ["Ge", 0.625, 0.625, 0.3035], ["Ge", 0.875, 0.875, 0.3035], ["Ge", 0.0, 0.0, 0.2602], ["Ge", 0.25, 0.25, 0.2602], ["Ge", 0.0, 0.5, 0.2602], ["Ge", 0.25, 0.75, 0.2602], ["Ge", 0.5, 0.0, 0.2602], ["Ge", 0.75, 0.25, 0.2602], ["Ge", 0.5, 0.5, 0.2602], ["Ge", 0.75, 0.75, 0.2602], ["Ge", 0.125, 0.375, 0.2168], ["Ge", 0.375, 0.125, 0.2168], ["Ge", 0.125, 0.875, 0.2168], ["Ge", 0.375, 0.625, 0.2168], ["Ge", 0.625, 0.375, 0.2168], ["Ge", 0.875, 0.125, 0.2168], ["Ge", 0.625, 0.875, 0.2168], ["Ge", 0.875, 0.625, 0.2168], ["Ge", 0.0, 0.25, 0.1735], ["Ge", 0.25, 0.0, 0.1735], ["Ge", 0.0, 0.75, 0.1735], ["Ge", 0.25, 0.5, 0.1735], ["Ge", 0.5, 0.25, 0.1735], ["Ge", 0.75, 0.0, 0.1735], ["Ge", 0.5, 0.75, 0.1735], ["Ge", 0.75, 0.5, 0.1735], ["Ge", 0.125, 0.125, 0.1301], ["Ge", 0.375, 0.375, 0.1301], ["Ge", 0.125, 0.625, 0.1301], ["Ge", 0.375, 0.875, 0.1301], ["Ge", 0.625, 0.125, 0.1301], ["Ge", 0.875, 0.375, 0.1301], ["Ge", 0.625, 0.625, 0.1301], ["Ge", 0.875, 0.875, 0.1301], ["Ge", 0.9971, 0.004, 0.086], ["Ge", 0.2454, 0.25, 0.0845], ["Ge", 0.0022, 0.4997, 0.0847], ["Ge", 0.2448, 0.7554, 0.0851], ["Ge", 0.4913, 0.004, 0.0851], ["Ge", 0.7516, 0.2506, 0.0858], ["Ge", 0.5002, 0.5031, 0.0872], ["Ge", 0.7518, 0.7495, 0.0886], ["Ge", 0.1125, 0.3648, 0.0388], ["Ge", 0.3593, 0.1194, 0.0367], ["Ge", 0.121, 0.8851, 0.0398], ["Ge", 0.3706, 0.6261, 0.0444], ["Ge", 0.6313, 0.3844, 0.0436], ["Ge", 0.8793, 0.1319, 0.0409], ["Ge", 0.6208, 0.8706, 0.0478], ["Ge", 0.8832, 0.6389, 0.0427], ["Ge", 0.9932, 0.2409, 0.9846], ["Ge", 0.2028, 0.0183, 0.9861], ["Ge", 0.9785, 0.7857, 0.9941], ["Ge", 0.2647, 0.4824, 0.0024], ["Ge", 0.4846, 0.2719, 0.0061], ["Ge", 0.7575, 0.9813, 0.0072], ["Ge", 0.5093, 0.7398, 0.0029], ["Ge", 0.7332, 0.5425, 0.0024], ["Y", 0.2838, 0.0258, 0.5119], ["O", 0.4634, 0.5847, 0.9045], ["Y", 0.3562, 0.6778, 0.6837], ["Mg", 0.8636, 0.7351, 0.8119], ["Mg", 0.1298, 0.4948, 0.6793], ["Y", 0.4681, 0.3931, 0.9187], ["Y", 0.1694, 0.0996, 0.7901], ["O", 0.4752, 0.4067, 0.4689], ["O", 0.786, 0.9283, 0.6994], ["O", 0.2328, 0.0442, 0.6617], ["Mg", 0.3761, 0.2984, 0.8417], ["Y", 0.1195, 0.7084, 0.7508], ["Mg", 0.527, 0.1963, 0.6842], ["O", 0.6426, 0.8613, 0.6293], ["Y", 0.861, 0.0888, 0.8288], ["O", 0.319, 0.6484, 0.4475], ["Mg", 0.5912, 0.8996, 0.9282], ["O", 0.4523, 0.5422, 0.7241], ["O", 0.6728, 0.0155, 0.9638], ["O", 0.3015, 0.3976, 0.8822], ["O", 0.6498, 0.0136, 0.884], ["O", 0.5383, 0.7944, 0.553], ["O", 0.0169, 0.7734, 0.9423], ["O", 0.3911, 0.2586, 0.7137], ["Y", 0.3447, 0.4033, 0.7541], ["O", 0.9683, 0.9473, 0.6372], ["O", 0.6663, 0.1794, 0.8008], ["O", 0.8182, 0.2551, 0.8708], ["O", 0.9267, 0.1728, 0.5459], ["O", 0.1715, 0.3881, 0.724], ["O", 0.2313, 0.7006, 0.8824], ["O", 0.8515, 0.8766, 0.9803], ["O", 0.3939, 0.8568, 0.6649], ["O", 0.0689, 0.662, 0.4553], ["O", 0.2463, 0.4551, 0.6355], ["O", 0.3002, 0.7752, 0.7394], ["Mg", 0.8678, 0.5808, 0.6265], ["O", 0.88, 0.1876, 0.6468], ["Mg", 0.4612, 0.1896, 0.5928], ["O", 0.9399, 0.9591, 0.4738], ["O", 0.9173, 0.4595, 0.5626], ["O", 0.9902, 0.4711, 0.6473], ["Y", 0.2917, 0.9374, 0.6136], ["O", 0.7493, 0.4303, 0.6312], ["O", 0.3831, 0.3831, 0.9843], ["O", 0.5175, 0.9673, 0.8074], ["O", 0.7995, 0.7447, 0.4826], ["Mg", 0.879, 0.3544, 0.6698], ["Y", 0.0899, 0.4039, 0.5953], ["O", 0.6243, 0.169, 0.5652], ["Mg", 0.812, 0.8748, 0.6395], ["O", 0.9737, 0.7435, 0.8579], ["O", 0.4643, 0.7107, 0.813], ["O", 0.1297, 0.2341, 0.6186], ["Y", 0.625, 0.8067, 0.8335], ["Y", 0.599, 0.4637, 0.6798], ["Mg", 0.6384, 0.6059, 0.9184], ["O", 0.9518, 0.4664, 0.4764], ["Mg", 0.2516, 0.9264, 0.7063], ["O", 0.2349, 0.5461, 0.9543], ["Y", 0.5977, 0.9717, 0.5742], ["O", 0.5015, 0.5973, 0.637], ["Mg", 0.835, 0.5087, 0.7586], ["Mg", 0.4218, 0.1269, 0.7549], ["O", 0.155, 0.9902, 0.5612], ["O", 0.159, 0.6542, 0.6903], ["Mg", 0.9419, 0.3482, 0.8349], ["Mg", 0.1091, 0.8185, 0.559], ["O", 0.1746, 0.7879, 0.6128], ["O", 0.6799, 0.7695, 0.8999], ["O", 0.8994, 0.369, 0.7276], ["Y", 0.2185, 0.2249, 0.6792], ["Y", 0.8647, 0.8411, 0.904], ["Mg", 0.594, 0.713, 0.6043], ["Mg", 0.1565, 0.4295, 0.9138], ["Y", 0.8677, 0.3269, 0.5134], ["O", 0.0168, 0.4625, 0.8738], ["O", 0.6242, 0.8005, 0.7461], ["O", 0.9753, 0.7279, 0.5396], ["O", 0.097, 0.1534, 0.726], ["Mg", 0.0372, 0.2986, 0.7498], ["O", 0.2821, 0.2289, 0.4856], ["O", 0.7455, 0.6485, 0.5851], ["Y", 0.8709, 0.4009, 0.9181], ["Mg", 0.0114, 0.5624, 0.5247], ["Y", 0.3574, 0.5812, 0.8441], ["O", 0.1557, 0.4746, 0.5377], ["O", 0.608, 0.627, 0.9828], ["Y", 0.1329, 0.8776, 0.8862], ["Y", 0.6921, 0.1703, 0.9224], ["O", 0.2061, 0.9414, 0.8288], ["O", 0.4603, 0.7997, 0.9558], ["Mg", 0.7441, 0.4849, 0.5718], ["O", 0.7551, 0.1829, 0.4829], ["O", 0.021, 0.2214, 0.8074], ["Y", 0.0152, 0.0952, 0.5982], ["O", 0.3177, 0.2235, 0.7945], ["Mg", 0.8018, 0.7638, 0.5448], ["O", 0.2316, 0.949, 0.9399], ["Mg", 0.0542, 0.7921, 0.6579], ["Y", 0.4051, 0.4662, 0.6], ["Y", 0.358, 0.8673, 0.7935], ["O", 0.8455, 0.2436, 0.9594], ["O", 0.4116, 0.3165, 0.5529], ["O", 0.7107, 0.65, 0.8099], ["O", 0.0902, 0.1202, 0.9721], ["O", 0.779, 0.9345, 0.5536], ["Y", 0.651, 0.3617, 0.8349], ["O", 0.9579, 0.9861, 0.8775], ["Y", 0.5667, 0.2582, 0.5103], ["Mg", 0.8419, 0.0492, 0.515], ["O", 0.5084, 0.3255, 0.6334], ["Mg", 0.971, 0.7921, 0.4845], ["O", 0.3978, 0.0368, 0.5668], ["O", 0.5402, 0.0563, 0.7193], ["O", 0.8856, 0.7224, 0.6585], ["O", 0.4035, 0.5664, 0.5391], ["Mg", 0.5474, 0.9434, 0.6721], ["O", 0.5029, 0.0785, 0.4856], ["O", 0.3891, 0.8843, 0.4688], ["O", 0.7882, 0.9001, 0.8128], ["O", 0.808, 0.3927, 0.8003], ["O", 0.5175, 0.2422, 0.871], ["O", 0.8517, 0.0995, 0.7574], ["O", 0.5472, 0.2459, 0.9577], ["O", 0.7969, 0.5441, 0.9534], ["O", 0.177, 0.829, 0.4981], ["Mg", 0.7718, 0.2593, 0.7511], ["O", 0.1348, 0.0929, 0.4524], ["O", 0.0419, 0.3507, 0.9485], ["O", 0.6956, 0.388, 0.5283], ["O", 0.1936, 0.5956, 0.804], ["Mg", 0.5655, 0.0971, 0.8411], ["O", 0.6592, 0.4326, 0.8987], ["O", 0.4602, 0.4306, 0.8123], ["Mg", 0.5758, 0.6384, 0.7645], ["Y", 0.7027, 0.2312, 0.6238], ["O", 0.5995, 0.6263, 0.4561], ["O", 0.0735, 0.8782, 0.7152], ["Y", 0.7918, 0.7398, 0.7176], ["Y", 0.3122, 0.4175, 0.5076], ["O", 0.9261, 0.6651, 0.7611], ["Mg", 0.3358, 0.6797, 0.9308], ["Y", 0.4627, 0.7085, 0.5035], ["O", 0.5545, 0.0904, 0.6358], ["O", 0.6727, 0.2857, 0.6972], ["Y", 0.952, 0.0354, 0.7008], ["Mg", 0.088, 0.6156, 0.8535], ["O", 0.3006, 0.0125, 0.7535], ["Y", 0.6811, 0.9879, 0.7561], ["O", 0.7054, 0.5653, 0.7228]]}, "definitions": "The barrier for holes is the channel's valence edge less the insulator's, and that for electrons is the insulator's conduction edge less the channel's. By our own rule, the glass's valence edge passes over one filled level for every 20 anions, which in oxides usually puts it 0.2 to 0.7 eV under the highest, and with nitrogen can put it further. Its conduction edge passes over up to as many empty levels that are spread over fewer than ten atoms.", "run_times": ["r²SCAN and HSE06 on the channel's crystal in our DFT code (8 atoms): 44 s on 16 vCPUs (Intel Xeon).", "melt, quench and vibrations of the glass with PET-MAD, 6 runs (108 atoms): 1,428 to 1,977 s each on 4 vCPUs (AMD EPYC).", "r²SCAN relaxation of the glass in our DFT code, 6 runs (108 atoms): 84 to 479 s each on 16 vCPUs (AMD EPYC, Intel Xeon).", "levels of the glass in our DFT code, once with HSE06 and twice with dielectric-dependent PBE0, 6 runs (108 atoms): 195 to 563 s each on 16 vCPUs (AMD EPYC, Intel Xeon).", "melt and quench of the insulator on the channel with PET-MAD, 10 runs (239 atoms): 524 to 2,145 s each on 16 vCPUs (AMD EPYC, Intel Xeon).", "r²SCAN relaxation of the stack in our DFT code, 10 runs (239 atoms): 228 to 944 s each on 16 vCPUs (AMD EPYC, Intel Xeon)."]}